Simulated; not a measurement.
{"formula": "GeSi", "space_group": "C2/m", "property": "Bader charges", "method": {"name": "r²SCAN, with Bader's analysis of the density", "program": "our DFT code", "known_error": "In our tests on over 100 crystals, our DFT code's and VASP's mean charges of an element differed by 0.01 e in the median, and by about 0.3 e at most, in perchlorates, where our DFT code's match a calculation with all the electrons."}, "notes": ["A Bader charge is not an oxidation state: in a salt it's usually smaller, and in an alloy it also counts how the atoms share the space.", "Our own script averages the atoms' charges, and gives any maximum of the density on a bond between two like atoms of a non-metal or metalloid to those atoms."], "caution": "The crystal's structure or ground state is in some doubt; see the notes after the results.", "values": {"mean_charges_e": {"Ge": -0.25, "Si": 0.25}, "mean_basin_volumes_Å3": {"Ge": 23.9, "Si": 20.0}}, "structure": {"cell": {"a": 17.648, "b": 3.922, "c": 7.619, "beta": 90.57}, "sites": [["Ge", "4i", 0.0579, 0, 0.4107], ["Ge", "4i", 0.2999, 0, 0.254], ["Ge", "4i", 0.3698, 0, 0.9812], ["Si", "4i", 0.0565, 0, 0.083], ["Si", "4i", 0.2781, 0, 0.7481], ["Si", "4i", 0.3677, 0, 0.5248]], "relaxed_in": "r²SCAN", "starting_structure": "a calculated one from the Open Quantum Materials Database"}, "ground_state": {"method": "r²SCAN", "program": "our DFT code", "energy_above_hull_meV_per_atom": 58, "magnetic_order": "none"}, "notes_on_the_results": {"notes": ["The remaining notes are on the crystal's structure and ground state.", "Another structure of this formula, one from the Materials Project in space group P2_1, lies 50 meV per atom below the crystal.", "At its size, the gap in r²SCAN is typically 20 to 40% too narrow, by our tests, and can be under half the real one."]}, "run_times": {"this_property": ["Our DFT code, r²SCAN single point with Bader charges (12 atoms, 160 k-points): 21 s on 4 vCPUs (AMD EPYC)."]}}